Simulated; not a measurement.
{"formula": "Y12Co6Ga", "space_group": "Im-3", "property": "orbital make-up of the electronic states", "method": {"name": "r²SCAN, with Löwdin's projections of the states", "program": "our DFT code", "known_error": "In our tests on 61 crystals, our DFT code and VASP agreed within 0.05 eV on a centre and 1 point on a share nine times in ten, but another choice of orbitals often changes a share by 10 to 60% of itself, and typically moves a centre by 0.1 eV, or by 0.3 for an early metal's d and 0.7 for a metal's p."}, "notes": ["Our DFT code projects the states on free atoms' orbitals, made orthogonal by Löwdin's method, and our own script averages over energy, so counts and shares are approximate.", "A shell's centre is the mean energy of the middle 80% of its filled states, over all its element's atoms, and its marks are the means around their 10% and 90% points. Its count includes its share of the bonds, so a formally empty shell has one too.", "Energies are from the Fermi level, and states are counted down to −12 eV, or −17 for Y 4d, Ga 4s and Ga 4p. A shell may have gaps between its marks, so its centre is a mean and needn't be a level. Weight in a distant band can pull a mark far out, and the centre too.", "Densities of states are of both spins, and are converged to about 5%, except beside narrow peaks and in dips. Those at the Fermi level are averaged over about 0.1 eV, so beside a steep edge they take in its tail.", "The rest of the states lies in shells that aren't named, such as most elements' outer s, or in no orbital, as between the atoms. Most metals' empty p shells aren't projected on, so their neighbours' counts and shares take in part of that weight.", "The d shell of Y is wide enough to take in part of the neighbours' states, so its weight in the filled states and at the Fermi level can be too high.", "The remaining notes are on the crystal's structure and ground state.", "r²SCAN puts the magnetic metals Cr, Fe and Co too low in energy beside many of their compounds, so one that has been made can seem unstable, most of all where that element is among its competing phases.", "r²SCAN can give a metal moments that are too large, or that the real one lacks, and can choose the wrong order."], "values": {"filled_shells": {"Y 4d": {"electrons_per_atom": 2.1, "centre_eV": -1.44, "lower_mark_eV": -3.1, "upper_mark_eV": -0.3}, "Co 3d": {"electrons_per_atom": 7.9, "centre_eV": -1.79, "lower_mark_eV": -3.0, "upper_mark_eV": -0.6}, "Ga 4s": {"electrons_per_atom": 1.3, "centre_eV": -5.82, "lower_mark_eV": -6.2, "upper_mark_eV": -3.8}, "Ga 4p": {"electrons_per_atom": 2.7, "centre_eV": -1.28, "lower_mark_eV": -2.9, "upper_mark_eV": -0.3}}, "states_at_the_fermi_level_per_eV_per_atom": 0.71, "mean_states_per_eV_per_atom_in_ranges_from_the_fermi_level": {"−1.5 to 0 eV": 1.27, "−0.3 to 0 eV": 0.96, "0 to 0.3 eV": 0.53, "0 to 1.5 eV": 1.02}, "shares_at_the_fermi_level_percent": {"Y 4d": 56, "Co 3d": 28, "Ga 4p": 2, "the rest": 13}, "states_at_the_fermi_level_per_eV_per_atom_of_its_element": {"Y 4d": 0.63, "Co 3d": 0.63, "Ga 4s": 0.006, "Ga 4p": 0.32}}, "structure": {"cell": {"a": 9.683}, "sites": [["Y", "24g", 0, 0.1907, 0.2998], ["Co", "12e", 0.1118, 0, 0.5], ["Ga", "2a", 0, 0, 0]], "relaxed_in": "r²SCAN", "starting_structure": "a calculated one from the Alexandria database"}, "ground_state": {"method": "r²SCAN", "program": "our DFT code", "energy_above_hull_meV_per_atom": 29, "magnetic_order": "ferrimagnetic"}, "notes_on_the_results": {"notes": ["Within 1.5 eV of the Fermi level the density of states, per eV and atom and averaged over about 0.1 eV, is highest (1.75) at −1.15 eV. It stays above half of that from −2.63 to −0.12 eV, which reaches beyond those 1.5 eV. Within 1.5 eV of the Fermi level it is lowest (0.44) at +0.20 eV."]}, "run_times": {"this_property": ["Our DFT code, r²SCAN single point with density of states (19 atoms, 5×5×5 k-mesh, 10×10×10 k-mesh for the density of states, spin-polarised): 69 s on 16 vCPUs (AMD EPYC)."]}}